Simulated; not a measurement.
{"formula": "LiDyS2", "space_group": "R-3m", "property": "refractive index and optical absorption", "method": {"name": "r²SCAN by independent particles, moved to HSE06's gap, without excitons, local fields, phonons or spin–orbit coupling", "program": "our DFT code"}, "notes": ["The 4f electrons of Dy are held in the core, so every transition from or to them is missing, and the real crystal can absorb light below these onsets.", "The onsets share the error of HSE06's gap. In our tests on six semiconductors with 4f electrons in the core, HSE06's gap was narrower than the measured one, mostly an edge of absorption, by 0.35 eV on average and by up to 0.6.", "Coordinates of k are in the reciprocal axes of the conventional cell.", "The remaining notes are on the crystal's structure and ground state.", "Dy is calculated as trivalent, with its 4f electrons held in the core, so their moment and levels are left out. Its PAW file is pslibrary's, regenerated with an added f projector that was set by agreement with VASP.", "The gap in r²SCAN is usually too narrow, but the 4f levels that are left out, above all Pr's and Tb's, can really lie inside a wide gap, and make the real one narrower still."], "caution": "The crystal's structure or ground state is in some doubt; see the notes after the results.", "values": {"refractive_index_at_long_wavelengths": 2.32, "electronic_permittivity": 5.37, "refractive_index_at_589_nm": 2.43, "refractive_index_at_589_nm_by_polarisation": {"across c": 2.47, "along c": 2.35}, "birefringence_at_long_wavelengths": 0.094, "birefringence_at_589_nm": 0.115, "abbe_number": 16, "onset_of_direct_absorption_at_1_per_μm_eV": 3.94, "onset_above_band_gap_eV": 1.1, "onset_of_direct_absorption_at_10_per_μm_eV": 3.98, "direct_absorption_at_589_nm_per_μm": 0, "efficiency_of_an_ideal_solar_cell_0.5_μm_thick_by_direct_absorption_percent": 0.0}, "structure": {"cell": {"a": 3.903, "c": 18.51}, "sites": [["Li", "3a", 0, 0, 0], ["Dy", "3b", 0, 0, 0.5], ["S", "6c", 0, 0, 0.2498]], "relaxed_in": "r²SCAN", "starting_structure": "a calculated one from the Materials Project"}, "ground_state": {"method": "r²SCAN", "program": "our DFT code", "energy_above_hull_meV_per_atom": 0, "magnetic_order_without_4f_moments": "none"}, "notes_on_the_results": {"notes": ["Every transition is moved up by 0.60 eV, which makes the least direct gap 3.94 eV, as in HSE06. The band gap in HSE06 is 2.84 eV, and without phonons nothing is absorbed between the two.", "The transition across r²SCAN's least direct gap, at the zone-boundary point k = (0, 0.5, 1), is allowed: its Kane energy 2|p|²/m is 2.28 eV, as a mean over polarisations (1.1 across c and 4.6 along c).", "Up to 11 eV, the mean ε₂, smoothed, has peaks of 9.5 at 4.7 eV and 10 at 7.1 eV.", "Sunlight (AM1.5G) offers 2.8 mA/cm² above the band gap of 2.84 eV, of which a film 500 nm thick on a mirror, with no reflection at its front, absorbs 0.0 by direct transitions. With only the radiative loss of a perfect absorber with that gap, a film's efficiency would be 0.0%. With so indirect a gap a real film also absorbs with a phonon's help, as silicon does, and could be far more efficient.", "The remaining notes are on the crystal's structure and ground state.", "Only estimates put some other structures of this formula higher, so one may still be lower. They rest partly on a stored DFT result in VASP's r²SCAN, shifted by a fit to the scale of our DFT code's r²SCAN, and partly on a structure that a learned potential relaxed, and DFT didn't."], "on_the_method": {"known_error": "We have no test with 4f electrons held in the core, and in our tests on 54 other crystals with direct gaps over 1.2 eV, it missed the refractive index measured below the gap by 3% on average."}}, "run_times": {"this_property": ["Our DFT code, HSE06 single point with band energies (4 atoms, 108 k-points, bands at 3 k-points): 40 s on 16 vCPUs (AMD EPYC).", "Our DFT code, r²SCAN single point with independent-particle optics, 2 runs (4 atoms, 196 k-points): 4 s (1 k-point for the optics, 14 empty bands) and 25 s (22 empty bands) on 4 vCPUs (AMD EPYC).", "Together these used 13 vCPU-minutes."]}}